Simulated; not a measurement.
{"formula": "C16H16O5S", "space_group": "P-1", "property": "electric field gradients and quadrupole couplings", "method": {"name": "r²SCAN+rVV10", "program": "dft", "known_error": "In our tests on 74 crystals, 83 quadrupole couplings of various elements lay typically 10% from the measured ones, and within 25% four times in five, though small ones can be far off."}, "notes": ["The gradients are for atoms at rest. Vzz is the tensor's principal value of largest size. A coupling is the size of eQVzz/h, for the isotope's tabulated quadrupole moment Q (Stone, IAEA, INDC(NDS)-0833, 2021). A site's number counts its element's sites in the structure's order.", "Our tests had no ²H. Where water or a CH₃, NH₃ or NH₄ group turns, a measured coupling is an average, and can be far smaller.", "The remaining notes are on the crystal's structure and ground state.", "In a crystal of molecules, the gap in r²SCAN+rVV10 was typically 35 to 45% narrower than by G₀W₀ in our tests."], "values": {"sites": {"C1": {"Vzz_1e21_V_per_m2": 3.56, "asymmetry": 0.15}, "C2": {"Vzz_1e21_V_per_m2": 2.66, "asymmetry": 0.02}, "C3": {"Vzz_1e21_V_per_m2": 0.76, "asymmetry": 0.28}, "C4": {"Vzz_1e21_V_per_m2": 5.08, "asymmetry": 0.26}, "C5": {"Vzz_1e21_V_per_m2": 1.53, "asymmetry": 0.43}, "C6": {"Vzz_1e21_V_per_m2": 3.59, "asymmetry": 0.19}, "C7": {"Vzz_1e21_V_per_m2": 3.72, "asymmetry": 0.08}, "C8": {"Vzz_1e21_V_per_m2": 2.92, "asymmetry": 0.02}, "C9": {"Vzz_1e21_V_per_m2": 2.76, "asymmetry": 0.07}, "C10": {"Vzz_1e21_V_per_m2": -3.7, "asymmetry": 0.03}, "C11": {"Vzz_1e21_V_per_m2": 1.98, "asymmetry": 0.33}, "C12": {"Vzz_1e21_V_per_m2": 3.17, "asymmetry": 0.24}, "C13": {"Vzz_1e21_V_per_m2": 3.14, "asymmetry": 0.2}, "C14": {"Vzz_1e21_V_per_m2": 5.41, "asymmetry": 0.22}, "C15": {"Vzz_1e21_V_per_m2": -2.13, "asymmetry": 0.3}, "C16": {"Vzz_1e21_V_per_m2": 4.46, "asymmetry": 0.15}, "H1": {"Vzz_1e21_V_per_m2": 2.86, "asymmetry": 0.04, "isotope": "2H", "quadrupole_coupling_size_MHz": 0.197, "highest_NQR_line_MHz": 0.15}, "H2": {"Vzz_1e21_V_per_m2": 2.9, "asymmetry": 0.06, "isotope": "2H", "quadrupole_coupling_size_MHz": 0.2, "highest_NQR_line_MHz": 0.153}, "H3": {"Vzz_1e21_V_per_m2": 2.81, "asymmetry": 0.04, "isotope": "2H", "quadrupole_coupling_size_MHz": 0.194, "highest_NQR_line_MHz": 0.148}, "H4": {"Vzz_1e21_V_per_m2": 2.78, "asymmetry": 0.03, "isotope": "2H", "quadrupole_coupling_size_MHz": 0.192, "highest_NQR_line_MHz": 0.146}, "H5": {"Vzz_1e21_V_per_m2": 2.85, "asymmetry": 0.02, "isotope": "2H", "quadrupole_coupling_size_MHz": 0.197, "highest_NQR_line_MHz": 0.149}, "H6": {"Vzz_1e21_V_per_m2": 2.45, "asymmetry": 0.03, "isotope": "2H", "quadrupole_coupling_size_MHz": 0.169, "highest_NQR_line_MHz": 0.128}, "H7": {"Vzz_1e21_V_per_m2": 2.81, "asymmetry": 0.08, "isotope": "2H", "quadrupole_coupling_size_MHz": 0.194, "highest_NQR_line_MHz": 0.149}, "H8": {"Vzz_1e21_V_per_m2": 2.83, "asymmetry": 0.07, "isotope": "2H", "quadrupole_coupling_size_MHz": 0.196, "highest_NQR_line_MHz": 0.15}, "H9": {"Vzz_1e21_V_per_m2": 2.89, "asymmetry": 0.06, "isotope": "2H", "quadrupole_coupling_size_MHz": 0.199, "highest_NQR_line_MHz": 0.153}, "H10": {"Vzz_1e21_V_per_m2": 2.67, "asymmetry": 0.09, "isotope": "2H", "quadrupole_coupling_size_MHz": 0.185, "highest_NQR_line_MHz": 0.143}, "H11": {"Vzz_1e21_V_per_m2": 2.77, "asymmetry": 0.05, "isotope": "2H", "quadrupole_coupling_size_MHz": 0.192, "highest_NQR_line_MHz": 0.146}, "H12": {"Vzz_1e21_V_per_m2": 2.91, "asymmetry": 0.05, "isotope": "2H", "quadrupole_coupling_size_MHz": 0.201, "highest_NQR_line_MHz": 0.154}, "H13": {"Vzz_1e21_V_per_m2": 2.63, "asymmetry": 0.08, "isotope": "2H", "quadrupole_coupling_size_MHz": 0.181, "highest_NQR_line_MHz": 0.14}, "H14": {"Vzz_1e21_V_per_m2": 2.63, "asymmetry": 0.09, "isotope": "2H", "quadrupole_coupling_size_MHz": 0.182, "highest_NQR_line_MHz": 0.141}, "H15": {"Vzz_1e21_V_per_m2": 2.66, "asymmetry": 0.06, "isotope": "2H", "quadrupole_coupling_size_MHz": 0.184, "highest_NQR_line_MHz": 0.141}, "H16": {"Vzz_1e21_V_per_m2": 2.92, "asymmetry": 0.09, "isotope": "2H", "quadrupole_coupling_size_MHz": 0.202, "highest_NQR_line_MHz": 0.156}, "O1": {"Vzz_1e21_V_per_m2": -18.0, "asymmetry": 0.29, "Vzz_axis": "at 90° to its shortest bond (to C)", "isotope": "17O", "quadrupole_coupling_size_MHz": 11.1, "highest_NQR_line_MHz": 3.29}, "O2": {"Vzz_1e21_V_per_m2": 11.6, "asymmetry": 0.13, "Vzz_axis": "towards a neighbouring S", "isotope": "17O", "quadrupole_coupling_size_MHz": 7.18, "highest_NQR_line_MHz": 2.15}, "O3": {"Vzz_1e21_V_per_m2": 11.3, "asymmetry": 0.13, "Vzz_axis": "towards a neighbouring S", "isotope": "17O", "quadrupole_coupling_size_MHz": 7.01, "highest_NQR_line_MHz": 2.1}, "O4": {"Vzz_1e21_V_per_m2": 17.3, "asymmetry": 0.6, "Vzz_axis": "at 30° to its shortest bond (to C)", "isotope": "17O", "quadrupole_coupling_size_MHz": 10.7, "highest_NQR_line_MHz": 3.03}, "O5": {"Vzz_1e21_V_per_m2": 17.0, "asymmetry": 0.76, "Vzz_axis": "at 31° to its shortest bond (to C)", "isotope": "17O", "quadrupole_coupling_size_MHz": 10.5, "highest_NQR_line_MHz": 2.9}, "S": {"Vzz_1e21_V_per_m2": 7.44, "asymmetry": 0.09, "isotope": "33S", "quadrupole_coupling_size_MHz": 12.5, "highest_NQR_line_MHz": 6.25}}}, "structure": {"cell": {"a": 8.413, "b": 9.443, "c": 9.797, "alpha": 75.25, "beta": 84.42, "gamma": 70.13}, "sites": [["C", "2i", 0.0126, 0.0578, 0.2875], ["C", "2i", 0.0385, 0.0155, 0.797], ["C", "2i", 0.0293, 0.5796, 0.1916], ["C", "2i", 0.046, 0.7752, 0.5426], ["C", "2i", 0.1036, 0.8525, 0.6301], ["C", "2i", 0.1597, 0.503, 0.0946], ["C", "2i", 0.2089, 1.0005, 0.7985], ["C", "2i", 0.2156, 0.3415, 0.1167], ["C", "2i", 0.2288, 0.5889, 0.9824], ["C", "2i", 0.2756, 0.8398, 0.6318], ["C", "2i", 0.3275, 0.9141, 0.7166], ["C", "2i", 0.3356, 0.2666, 0.0288], ["C", "2i", 0.3502, 0.5158, 0.8937], ["C", "2i", 0.364, 0.3372, 0.5735], ["C", "2i", 0.4017, 0.3555, 0.917], ["C", "2i", 0.4426, 0.2631, 0.4539], ["H", "2i", -0.0347, 0.701, 0.1424], ["H", "2i", 0.0538, 0.9164, 0.1398], ["H", "2i", 0.0648, 0.4791, 0.7786], ["H", "2i", 0.0878, 0.5752, 0.2883], ["H", "2i", 0.1451, 0.0449, 0.2928], ["H", "2i", 0.1412, 0.7183, 0.4706], ["H", "2i", 0.1639, 0.2746, 0.2051], ["H", "2i", 0.1883, 0.7142, 0.9641], ["H", "2i", 0.2519, 0.0557, 0.865], ["H", "2i", 0.2286, 0.3563, 0.5776], ["H", "2i", 0.3772, 0.1414, 0.0466], ["H", "2i", 0.4068, 0.5815, 0.8085], ["H", "2i", 0.3802, 0.3348, 0.3548], ["H", "2i", 0.3899, 0.4449, 0.5645], ["H", "2i", 0.4283, 0.1488, 0.474], ["H", "2i", 0.459, 0.9038, 0.721], ["O", "2i", 0.0983, 0.2287, 0.453], ["O", "2i", 0.3536, 0.888, 0.1215], ["O", "2i", 0.3711, 0.632, 0.2823], ["O", "2i", 0.3827, 0.7495, 0.5522], ["O", "2i", 0.4342, 0.2263, 0.7038], ["S", "2i", 0.4522, 0.7371, 0.1983]], "relaxed_in": "r²SCAN+rVV10", "starting_structure": "a measured one from the Crystallography Open Database"}, "ground_state": {"method": "r²SCAN+rVV10", "program": "dft", "energy_above_hull_meV_per_atom": 226, "magnetic_order": "none"}, "notes_on_the_results": {"notes": ["By Löwdin's projections, O1's p orbital along the axis of Vzz holds 1.86 electrons, and the two across it 1.44 each on average; O4's p orbital along the axis of Vzz holds 1.26 electrons, and the two across it 1.73 each on average; O5's p orbital along the axis of Vzz holds 1.30 electrons, and the two across it 1.76 each on average. These counts move charge from anions to cations, so they compare only between sites with like neighbours, and to about 0.03 electron. In our tests such counts followed large changes of a gradient, but not always those of about 10%."]}, "run_times": {"this_property": ["r²SCAN+rVV10 single point with electric field gradients (76 atoms, 64 k-points): 23 s on 16 vCPUs (AMD EPYC).", "r²SCAN+rVV10 single point (76 atoms, 64 k-points): 69 s on 16 vCPUs (AMD EPYC).", "Together these used 25 vCPU-minutes."]}}